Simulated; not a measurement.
{"formula": "C2F4", "space_group": "P2_1/c", "property": "Bader charges", "method": {"name": "r²SCAN+rVV10, with Bader's analysis of the density", "program": "our DFT code", "known_error": "In our tests on over 100 crystals, our DFT code's and VASP's mean charges of an element differed by 0.01 e in the median, and by about 0.3 e at most, in perchlorates, where our DFT code's match a calculation with all the electrons."}, "notes": ["A Bader charge is not an oxidation state: in a salt it's usually smaller, and in an alloy it also counts how the atoms share the space.", "Our own script averages the atoms' charges, and gives any maximum of the density on a bond between two like atoms of a non-metal or metalloid to those atoms.", "The remaining notes are on the crystal's structure and ground state.", "In a crystal of molecules, the gap in r²SCAN+rVV10 was typically 35 to 45% narrower than by G₀W₀ in our tests."], "values": {"mean_charges_e": {"C": 1.33, "F": -0.67}, "mean_basin_volumes_Å3": {"C": 6.5, "F": 14.2}}, "structure": {"cell": {"a": 4.345, "b": 5.9, "c": 6.163, "beta": 117.75}, "sites": [["C", "4e", 0.1196, 0.0299, 0.1107], ["F", "4e", 0.0987, 0.5178, 0.8121], ["F", "4e", 0.4017, 0.1445, 0.1523]], "relaxed_in": "r²SCAN+rVV10", "starting_structure": "a calculated one from the Materials Cloud three-dimensional crystals database, as copied in the data set Massive Atomic Diversity"}, "ground_state": {"method": "r²SCAN+rVV10", "program": "our DFT code", "energy_above_hull_meV_per_atom": 428, "magnetic_order": "none"}, "notes_on_the_results": {"notes": ["The remaining notes are on the crystal's structure and ground state.", "Another structure of this formula, one from the Materials Project in space group P-1, made of separate C₃F₆ molecules, lies 155 meV per atom below the crystal."]}, "run_times": {"this_property": ["Our DFT code, r²SCAN+rVV10 single point with Bader charges (12 atoms, 280 k-points): 6 s on 16 vCPUs (AMD EPYC)."]}}